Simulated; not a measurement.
{"formula": "Mg2Ti5C3", "space_group": "R-3m", "property": "Bader charges", "method": {"name": "r²SCAN, with Bader's analysis of the density", "program": "our DFT code", "known_error": "In our tests on over 100 crystals, our DFT code's and VASP's mean charges of an element differed by 0.01 e in the median, and by about 0.3 e at most, in perchlorates, where our DFT code's match a calculation with all the electrons."}, "notes": ["Sites are numbered by element in the order of the structure's list, and are given only where an element's atoms differ by 0.05 e or more.", "A Bader charge is not an oxidation state: in a salt it's usually smaller, and in an alloy it also counts how the atoms share the space.", "Our own script averages the atoms' charges, and gives any maximum of the density on a bond between two like atoms of a non-metal or metalloid to those atoms.", "Electrons between the atoms, as in an electride, count as an atom's unless the density has a maximum there."], "caution": "Some of these results are doubtful; see the notes after them.", "structure": {"cell": {"a": 3.093, "c": 52.216}, "sites": [["Mg", "6c", 0, 0, 0.0953], ["Ti", "3a", 0, 0, 0], ["Ti", "6c", 0, 0, 0.1882], ["Ti", "6c", 0, 0, 0.2885], ["C", "3b", 0, 0, 0.5], ["C", "6c", 0, 0, 0.3582]], "relaxed_in": "r²SCAN", "starting_structure": "a calculated one, made by putting other elements into a structure from the Materials Project or the Crystallography Open Database and relaxing it with the learned potential PET-OMat"}, "values": {"mean_charges_e": {"Mg": null, "Ti": 1.11, "C": -2.22}, "charges_of_unlike_sites_e": {"Ti1": 1.74, "Ti2": 0.88, "Ti3": 1.02, "C1": -2.62, "C2": -2.01}, "mean_basin_volumes_Å3": {"Mg": 12.5, "Ti": 13.7, "C": 14.9}, "electrons_outside_the_atoms_per_formula_unit": null}, "ground_state": {"method": "r²SCAN", "program": "our DFT code", "energy_above_hull_meV_per_atom": 32, "magnetic_order": "none"}, "notes_on_the_results": {"notes": ["The density has maxima away from the nuclei, whose 0.68 electrons per formula unit belong to no atom.", "Some are so faint that a small change of the density could remove them. Mg has +0.89 e with them and about +0.75 without, so its charge is not settled.", "The basins leave out 4% of the cell, where the density is under 0.001 electrons per bohr³ or belongs to no atom."]}, "run_times": {"this_property": ["Our DFT code, r²SCAN single point with Bader charges (10 atoms, 676 k-points): 2.3 min on 4 vCPUs (AMD EPYC)."]}}